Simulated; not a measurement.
{"formula": "BiPuO4", "space_group": "I4_1/amd", "property": "magnetic ground state among collinear orders", "method": {"name": "r²SCAN", "program": "dft", "known_error": "On compounds of Ce, Yb and the actinides in our tests, it told rightly whether a magnet has a net moment or is an antiferromagnet in 29 of 41, and gave moments to 30 of 43 that have no magnetic order."}, "notes": ["The moments are spins alone, and a site's is that within a sphere whose radius is about 0.4 of its atom's shortest bond.", "The values with spin–orbit coupling rest on a further run, with no atom moved and the spins started along c. All the others leave it out. A small change in an actinide's spin doesn't show that the coupling matters little.", "The polarisation is averaged over about 0.1 eV.", "A partly filled 5f shell has several states in r²SCAN, and a calculation can end in one that is up to 0.1 eV per atom above the lowest, with another gap and another ranking of the magnetic orders.", "The moments on plutonium are the spins alone, without the orbital moment, which opposes the spin and is usually as large or larger. The real moments on plutonium, and their order, may be quite different, or they may vanish.", "The fillings of the 5f orbitals in these states weren't compared, so some of the difference between them may not be a coupling of the spins.", "r²SCAN can give a metal moments that are too large, or that the real one lacks, and can choose the wrong order."], "caution": "Some of these results are doubtful; see the notes after them.", "values": {"magnetic_order": "ferromagnetic", "kind_of_order_is_decided_in_this_method": true, "net_moment_μB_per_formula_unit": 3.0, "magnetisation_T": 0.44, "site_moments_μB": {"Bi": -0.04, "Pu": 3.23, "O": -0.14}, "spin_polarisation_at_fermi_level_percent": 89, "with_spin_orbit": {"sizes_of_spin_moments_μB": {"Pu": 3.03}, "net_spin_moment_μB_per_formula_unit": 2.87}, "without_it_on_the_same_k_points": {"sizes_of_spin_moments_μB": {"Pu": 3.23}, "net_spin_moment_μB_per_formula_unit": 3.0}, "list_of_orders": [{"order": "parallel spins", "energy_meV_per_magnetic_atom": 0}, {"order": "spins opposed in 1/4 of the Pu–Pu pairs at 3.83 Å, half at 5.43 Å and half at 6.64 Å", "energy_meV_per_magnetic_atom": 50}, {"order": "spins opposed in 1/4 of the Pu–Pu pairs at 3.83 Å, half at 5.43 Å and 3/4 at 6.64 Å", "energy_meV_per_magnetic_atom": 63}, {"order": "spins opposed in half of the Pu–Pu pairs at 3.83 Å, none at 5.43 Å and half at 6.64 Å", "energy_meV_per_magnetic_atom": 76}, {"order": "spins opposed in all of the Pu–Pu pairs at 3.83 Å, none at 5.43 Å and all at 6.64 Å", "energy_meV_per_magnetic_atom": 106}]}, "structure": {"origin_choice": 2, "cell": {"a": 5.427, "c": 10.792}, "sites": [["Bi", "4a", 0, 0.75, 0.125], ["Pu", "4b", 0, 0.25, 0.375], ["O", "16f", 0.2672, 0, 0]], "relaxed_in": "r²SCAN", "starting_structure": "a calculated one, made by putting other elements into a structure from the Materials Project or the Crystallography Open Database and relaxing it with the learned potential PET-OMat"}, "ground_state": {"method": "r²SCAN", "program": "dft", "energy_above_hull_meV_per_atom": 33}, "notes_on_the_results": {"notes": ["By their coarse meshes of k-points, the list's energies can be several meV off.", "This is the lowest state found from seven collinear starts. The list's distances and energies, per Pu, are from rougher runs with fewer k-points, on the structure relaxed from parallel spins. With the two compared states relaxed and with the full k-points, the best other state of short period (spins opposed in 1/4 of the pairs at 3.83 Å, half at 5.43 Å and 3/4 at 6.64 Å) lies 56 meV per Pu higher. An order that turns over less often, as with two layers up and two down, or unevenly, as with one spin in four, lies closer to parallel spins, at +50 meV per Pu in the rougher runs, but isn't counted as the best other state. The list leaves out further states, from +82 up.", "The minority spin has a gap of 1.87 eV, with the Fermi level within 0.05 eV of its lower edge. r²SCAN puts the filled 5f levels of plutonium too high and the empty ones too low, which can close a gap, and then makes its magnetic order and spin polarisation unreliable. Such salts are usually insulators, so the real crystal may well have a gap."]}}